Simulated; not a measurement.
{"formula": "CrI2·2H2O", "space_group": "C2/m", "property": "effective masses", "method": {"name": "r²SCAN+U+rVV10 without spin–orbit coupling or phonons, as the bare bands' conductivity masses, averaged over each edge's carriers at 300 K", "program": "The DFT code and BoltzTraP2 26.3.1", "known_error": "We have no test on magnets, whose masses depend strongly on the functional and the U."}, "notes": ["A carrier's mass is the harmonic mean over directions.", "The distance to the next band is the least at one k-point, among the states within 0.1 eV of the edge.", "A density-of-states mass is that of one band with both spins which would hold as many carriers.", "The moments are held in their order, which a real crystal may have lost at 300 K. Another order, even of nearly the same energy, can halve or double a heavy mass.", "These masses can depend strongly on the U, and with the same U two codes differed by a quarter in one of our tests. Real carriers in such a crystal may hop as small polarons, which are left out.", "Coordinates of k are in the reciprocal axes of the conventional cell.", "The remaining notes are on the crystal's structure and ground state.", "In our tests on oxides, the gap in r²SCAN with a U missed measured ones by 0.5 eV on average, and was about as often too wide as too narrow.", "r²SCAN+U+rVV10 can choose the wrong magnetic order, or give one to a crystal that really has none."], "caution": "Some of these results are doubtful; see the notes after them.", "structure": {"cell": {"a": 8.204, "b": 8.887, "c": 4.204, "beta": 96.64}, "sites": [["Cr", "2a", 0, 0, 0], ["O", "4g", 0, 0.2274, 0], ["H", "8j", 0.0752, 0.292, 0.1357], ["I", "4i", 0.2531, 0, 0.5841]], "relaxed_in": "r²SCAN+U+rVV10 (U = 1 eV on Cr)", "starting_structure": "a calculated one from the Alexandria database"}, "values": {"electron_mass_mₑ": 1.6, "electron_masses_by_direction_mₑ": {"at 2° from [10−1]": 1.1, "at 23° from the normal to the ab plane": 1.6, "along b": 3.8}, "electron_density_of_states_mass_mₑ": 1.9, "effective_density_of_conduction_states_at_300_K_per_cm3": 6.7e+19, "conduction_bottom_at": "near k = (0.28, 0, 0.45)", "distance_to_the_next_conduction_band_of_its_spin_eV": 3.24, "distance_to_the_conduction_bottom_of_the_other_spin_eV": 1.79, "hole_mass_mₑ": 1.3, "hole_masses_by_direction_mₑ": {"at 2° from c": 0.49, "at 2° from the normal to the bc plane": 5.6, "along b": 20}, "hole_density_of_states_mass_mₑ": 4.1, "effective_density_of_valence_states_at_300_K_per_cm3": 2.1e+20, "valence_top_at": "near k = (0.25, 0, 0)", "distance_to_the_next_valence_band_of_its_spin_eV": 1.14, "distance_to_the_valence_top_of_the_other_spin_eV": 1.62}, "ground_state": {"method": "r²SCAN+U+rVV10", "program": "dft", "energy_above_hull_meV_per_atom": 12, "magnetic_order": "ferromagnetic"}, "notes_on_the_results": {"notes": ["HSE06 puts the valence top at Γ, so the holes' masses may differ from these.", "The gap of these bands, 1.18 eV, is well under HSE06's, 2.43, but HSE06 can overstate the gaps of such compounds, so either may be the nearer.", "The remaining notes are on the crystal's structure and ground state.", "The crystal's relaxation moved far from the starting structure."]}, "run_times": {"this_property": ["r²SCAN+U+rVV10 single point with band energies, 6 runs (9 atoms, 320 k-points, spin-polarised): from 6 s (bands at 1 k-point) to 45 s (bands at 300 k-points) on 16 vCPUs, summing to 1.8 min.", "BoltzTraP2, band interpolation and Boltzmann transport (9 atoms, 2 bands, 628 irreducible k-points): 7 s on 4 vCPUs (Intel Xeon).", "Together these used 30 vCPU-minutes."]}}